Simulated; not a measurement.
{"title": "On YF₃(010), one Y atom takes 2 NMe₂ in exchange for the surface's halide", "sort": "ligand exchange", "process": "A model of a step in thermal atomic layer etching. Materials and reagents are varied systematically, so this pair needn't be a known or workable etch.", "surface": "YF₃(010). The reacting atom is one of the top Y atoms, chosen for its low coordination. It starts with 8 F as neighbours, of which no F is terminal.", "notation": "Each energy is that of its equation's right side less the left, so it's negative where energy is released. What isn't in square brackets is a gas. NMe₂ is dimethylamide.", "series": [{"series": "On fluorides and fluorinated surfaces, a metal atom takes 2 NMe₂ in exchange for the surface's halide", "what_changes": "the surface", "here": "YF₃(010)"}, {"series": "On YF₃(010), one Y atom takes 2 of an anionic ligand in exchange for the surface's halide", "what_changes": "the ligand", "here": "NMe₂"}, {"series": "On YF₃(010), one Y atom takes one NMe₂ after another", "what_changes": "their number", "here": 2}], "method": {"slab": "The slab was cut from the crystal, at r²SCAN+rVV10's lattice, as a stoichiometric and nonpolar one whose ending the learned potential PET-MAD chose. Both its sides were relaxed in r²SCAN+rVV10 before its lowest atoms were held. For this record DFT relaxed all but the 36 held atoms of the slab's 144 (Y₃₆F₁₀₈), in a periodic cell of 13.02 by 13.46 Å at 71° (1.66 nm²) that is 30 Å high.", "dft": "Plane-wave PAW DFT in our DFT code, with a cutoff of 570 eV (around which the plane waves fade out), the Γ point alone, Gaussian smearing of 0.02 eV and a dipole correction. Each gas is one molecule in a box, at the same cutoff. Structures were converged on r²SCAN+rVV10's own forces, to 0.03 eV/Å unless a doubt says otherwise, by our optimiser, in which a learned potential only chooses the next point. Each energy is then a single point with a search for lower electronic states, magnetic ones included. The values in HSE06-D3(BJ), rev-vdW-DF2, RPBE and ωB97M-V are such single points on r²SCAN+rVV10's structures, and not those methods' own minima or saddles. RPBE has no dispersion term, so can put a state that dispersion binds, as it does a large adsorbed molecule, far too high.", "search": "Each changed surface was searched with the potential PET-MAD-S 1.6, learned from r²SCAN without spin, with D3(BJ) added, in 144 to 480 relaxations from random starts, short hot dynamics, ligands placed anew and hops of anions. Only forms in which every ligand is whole and bonded to the reacting atom, and no other metal atom has moved by over 1.6 Å, were counted. Those counts include a deeper search, from new starts and with more moves of anions, for the surface with 2 NMe₂ on its Y atom and 2 F fewer and the surface without its Y atom and 3 F. The vacancy was also searched without the limit on moves, which gained 0.1 eV at most. Molecules' shapes and spins were searched with the learned potential OrbMol-v2. DFT relaxed the lowest one or few of each, and its own lowest is given. A lower form may exist.", "crystal": "The bulk crystal is YF₃ in the space group Pnma, relaxed in r²SCAN+rVV10, with a 4×3×5 mesh of k-points."}, "known_errors": ["This sort missed our check against the temperatures at which chlorosilanes and TiCl₄ begin to etch fluoride powders, which tests only an order. Over 17 cases, the energy of an atom's whole removal from one flat face in r²SCAN+rVV10 put 28 of 38 like pairs (74%) in the measured order, where the mark was 75% and chance gives 50%. Those cases rest on seven slabs, and no other ligand or sort of surface was tested.", "A search with twice the effort and another seed led DFT to a form of one of the changed surfaces over 0.1 eV lower in 11 of 46 repeated cases (by up to 1.33 eV). Those repeats were made without any deeper search. On halides, slabs with 1.5 to 2.1 times the atoms changed 12 cases' energies by 0.076 eV on average (2.1% of their mean size), and by at most 0.22. VASP, on the same structures and where it found the same total moments, changed 26 cases' energies by 0.035 eV on average (1.3% of their mean size), and by at most 0.18. A finer k-mesh changed 24 cases' energies by 0.007 eV on average (0.2% of their mean size), and by at most 0.08.", "With two or more ligands on the atom, one search alone can miss a far lower form. ", "Molecules and crystals passed our check of the changes between like cases, against measured or tabulated enthalpies, which include the vibrations that these energies lack. r²SCAN+rVV10's mean errors, with their shares of the enthalpies' mean size, were 0.17 eV (5%) for 19 sublimations of halides, 0.10 eV (9%) for 13 gaseous dimers and adducts, 0.31 eV (33%) for 9 gas reactions that each exchange two to four F for Cl (half of it from InF₃ alone) and 0.33 eV (35%) for 4 reactions that form gaseous acetylacetonates. In the first two groups its values mostly lie above the enthalpies. On r²SCAN+rVV10's structures the four shares were 4, 8, 50 and 52% in HSE06-D3(BJ); 11, 10, 39 and 46% in rev-vdW-DF2; 43, 42, 41 and 53% in RPBE; 4, 5, 35 and 24% in ωB97M-V.", "Energies are electronic ones, extrapolated to no smearing, with no zero-point, thermal or entropy terms and no spin–orbit coupling. They hold for this slab and coverage, and the slab's size wasn't varied for this case.", "These are differences between minima. No barrier was calculated, nor any decomposition of the ligands, and each gas is the one written molecule, though some would condense or form larger ones."], "values": [{"quantity": "energy to take up the last ligand from its acid", "definition": "[the surface with 1 NMe₂ on its Y atom and 1 F fewer] + HNMe₂ → [the surface with 2 NMe₂ on its Y atom and 2 F fewer] + HF", "eV": {"r²SCAN+rVV10": 1.52, "HSE06-D3(BJ)": 1.46, "rev-vdW-DF2": 1.51, "RPBE": 2.26, "ωB97M-V": 1.5}, "agreement": "The 4 methods with dispersion agree on the sign, and span 0.06 eV, or 4% of r²SCAN+rVV10's value. RPBE, without dispersion, has the same sign as r²SCAN+rVV10."}, {"quantity": "energy for the atom to leave with its ligands", "definition": "[the surface with 2 NMe₂ on its Y atom and 2 F fewer] → [the surface without its Y atom and 3 F] + YF(NMe₂)₂", "eV": {"r²SCAN+rVV10": 6.46, "HSE06-D3(BJ)": 5.88, "rev-vdW-DF2": 5.42, "RPBE": 2.14, "ωB97M-V": 6.63}, "agreement": "The 4 methods with dispersion agree on the sign, and span 1.21 eV, or 19% of r²SCAN+rVV10's value. RPBE, without dispersion, has the same sign as r²SCAN+rVV10."}, {"quantity": "energy for the atom to leave as its plain halide", "definition": "[the starting surface] → [the surface without its Y atom and 3 F] + YF₃", "eV": {"r²SCAN+rVV10": 6.57, "HSE06-D3(BJ)": 5.97, "rev-vdW-DF2": 5.6, "RPBE": 3.51, "ωB97M-V": 6.66}, "agreement": "The 4 methods with dispersion agree on the sign, and span 1.06 eV, or 16% of r²SCAN+rVV10's value. RPBE, without dispersion, has the same sign as r²SCAN+rVV10."}, {"quantity": "energy of the whole removal from this site", "definition": "[the starting surface] + 2 HNMe₂ → [the surface without its Y atom and 3 F] + YF(NMe₂)₂ + 2 HF", "eV": {"r²SCAN+rVV10": 9.42, "HSE06-D3(BJ)": 8.69, "rev-vdW-DF2": 8.35, "RPBE": 6.42, "ωB97M-V": 9.56}, "agreement": "The 4 methods with dispersion agree on the sign, and span 1.21 eV, or 13% of r²SCAN+rVV10's value. RPBE, without dispersion, has the same sign as r²SCAN+rVV10."}, {"quantity": "energy of the whole removal from the bulk crystal", "definition": "[one Y atom's share of the bulk crystal] + 2 HNMe₂ → YF(NMe₂)₂ + 2 HF", "eV": {"r²SCAN+rVV10": 7.67, "HSE06-D3(BJ)": 7.22, "rev-vdW-DF2": 6.87, "RPBE": 5.52, "ωB97M-V": 7.72}, "agreement": "The 4 methods with dispersion agree on the sign, and span 0.85 eV, or 11% of r²SCAN+rVV10's value. RPBE, without dispersion, has the same sign as r²SCAN+rVV10."}, {"quantity": "energy to take up the last ligand from another reagent", "definition": "[the surface with 1 NMe₂ on its Y atom and 1 F fewer] + Ga(NMe₂)₃ → [the surface with 2 NMe₂ on its Y atom and 2 F fewer] + GaF(NMe₂)₂", "eV": {"r²SCAN+rVV10": 0.79, "HSE06-D3(BJ)": 0.77, "rev-vdW-DF2": 0.82, "RPBE": 1.35, "ωB97M-V": 0.8}, "agreement": "The 4 methods with dispersion agree on the sign, and span 0.05 eV, or 6% of r²SCAN+rVV10's value. RPBE, without dispersion, has the same sign as r²SCAN+rVV10."}, {"quantity": "energy of the whole removal from this site by that reagent", "definition": "[the starting surface] + 2 Ga(NMe₂)₃ → [the surface without its Y atom and 3 F] + YF(NMe₂)₂ + 2 GaF(NMe₂)₂", "eV": {"r²SCAN+rVV10": 7.95, "HSE06-D3(BJ)": 7.33, "rev-vdW-DF2": 6.97, "RPBE": 4.59, "ωB97M-V": 8.16}, "agreement": "The 4 methods with dispersion agree on the sign, and span 1.19 eV, or 15% of r²SCAN+rVV10's value. RPBE, without dispersion, has the same sign as r²SCAN+rVV10."}], "notes": ["In the search for the surface with 2 NMe₂ on its Y atom and 2 F fewer, the learned potential met a form 0.12 eV below its own lowest, in which a ligand was no longer bonded to the reacting atom, and which DFT didn't calculate. That form was passed over, so the state may be metastable."], "states": {"about": "All of these are r²SCAN+rVV10's, unless a key names another method. An atom's number is its place in the cell, and a bonded neighbour is any atom within about 1.3 times the sum of the covalent radii. A slab's gap and edges are those of the whole thin slab at its k-points, surface states and underside included, so they aren't the material's own. Where a molecule has no bound empty level, its LUMO is a state of its box. The dipole is the whole cell's, and is positive where its positive end is on top. Numbers differ from state to state. Positions are those of the reacting atom, its ligands and their bonded neighbours, or of the atoms around a vacancy, with the vacuum along +z.", "each": [{"state": "the starting surface", "formula": "Y₃₆F₁₀₈", "bonded_neighbours_Å": {"Y27": "8 F at 2.22 to 2.46"}, "bonds_that_tie_it_to_the_surface_Å": {"Y27": [2.22, 2.22, 2.26, 2.27, 2.28, 2.32, 2.39, 2.46]}, "bader_charges_e": {"Y27": 2.43}, "gap_eV": {"r²SCAN+rVV10": 7.86, "HSE06-D3(BJ)": 9.2}, "band_edges_from_the_vacuum_eV": {"r²SCAN+rVV10": {"highest_filled": -9.48, "lowest_empty": -1.62}, "HSE06-D3(BJ)": {"highest_filled": -10.58, "lowest_empty": -1.39}}, "dipole_e_Å": 0.01, "positions_Å": "Y27 10.50 5.57 14.11; F57 12.57 6.51 14.15; F61 10.30 7.43 12.80; F67 8.23 6.51 14.16; F95 11.31 3.32 14.16; F101 11.38 5.33 11.98; F102 9.23 4.24 12.80; F124 10.25 7.39 15.37; F128 9.29 4.20 15.37"}, {"state": "the surface with 1 NMe₂ on its Y atom and 1 F fewer", "formula": "Y₃₆C₂H₆NF₁₀₇", "bonded_neighbours_Å": {"Y27": "F127 2.24, F102 2.28, F61 2.28, F57 2.29, F101 2.37, F67 2.40, F95 2.40, N144 2.42"}, "bonds_that_tie_it_to_the_surface_Å": {"Y27": [2.24, 2.28, 2.28, 2.29, 2.37, 2.4, 2.4]}, "ligands'_bonds_to_metal_atoms_Å": ["NMe₂: N144–Y11 2.41, N144–Y27 2.42"], "rise_from_its_starting_place_Å": 0.04, "bader_charges_e": {"Y27": 2.38, "N144": -1.26, "sum over the ligands": -0.66}, "gap_eV": {"r²SCAN+rVV10": 4.4, "HSE06-D3(BJ)": 5.29}, "dipole_e_Å": 0.22}, {"state": "the surface with 2 NMe₂ on its Y atom and 2 F fewer", "formula": "Y₃₆C₄H₁₂N₂F₁₀₆", "bonded_neighbours_Å": {"Y27": "F102 2.27, F61 2.29, F57 2.31, F67 2.38, F101 2.42, F95 2.45, N143 2.40, N152 2.44, H151 2.46, C145 2.87"}, "bonds_that_tie_it_to_the_surface_Å": {"Y27": [2.27, 2.29, 2.31, 2.38, 2.42, 2.45]}, "ligands'_bonds_to_metal_atoms_Å": ["NMe₂: N143–Y27 2.40, N143–Y28 2.41", "NMe₂: N152–Y11 2.40, N152–Y27 2.44, C154–Y11 2.82"], "rise_from_its_starting_place_Å": 0.09, "bader_charges_e": {"Y27": 2.32, "N143": -1.26, "N152": -1.25, "sum over the ligands": -1.31}, "gap_eV": {"r²SCAN+rVV10": 4.32, "HSE06-D3(BJ)": 5.18}, "band_edges_from_the_vacuum_eV": {"r²SCAN+rVV10": {"highest_filled": -5.5, "lowest_empty": -1.17}, "HSE06-D3(BJ)": {"highest_filled": -6.14, "lowest_empty": -0.96}}, "dipole_e_Å": 0.45, "positions_Å": "Y11 9.05 8.79 14.12; Y27 10.45 5.58 14.20; Y28 9.06 2.37 14.13; F57 12.57 6.49 14.13; F61 10.33 7.44 12.87; F67 8.25 6.49 14.13; F95 11.28 3.28 14.11; F101 11.35 5.32 11.97; F102 9.20 4.25 12.86; N143 9.35 4.12 15.75; C144 8.11 4.34 16.50; C145 10.51 4.09 16.65; H146 8.30 4.53 17.56; H147 7.41 3.49 16.46; H148 7.56 5.23 16.17; H149 10.81 3.08 16.95; H150 10.34 4.68 17.55; H151 11.43 4.51 16.19; N152 10.18 7.45 15.76; C153 11.36 7.88 16.50; C154 9.05 7.62 16.69; H155 11.39 7.44 17.51; H156 11.41 8.97 16.64; H157 12.29 7.52 16.04; H158 9.06 8.62 17.15; H159 9.06 6.89 17.51; H160 8.08 7.48 16.20"}, {"state": "HNMe₂", "formula": "C₂H₇N", "bonded_neighbours_Å": {"H1": "N2 1.01"}, "bader_charges_e": {"H1": 0.34, "N2": -1.03}}, {"state": "HF", "formula": "HF", "bonded_neighbours_Å": {"H1": "F2 0.92"}, "bader_charges_e": {"H1": 0.72, "F2": -0.72}}, {"state": "the surface without its Y atom and 3 F", "formula": "Y₃₅F₁₀₅", "other_starts_relaxed_by_dft_lie_higher_by_eV": [0.08, 0.15], "bonded_neighbours_Å": {"F100": "Y27 2.15, Y29 2.22", "F60": "Y11 2.14, Y12 2.28", "F99": "Y12 2.16, Y26 2.18", "F124": "Y11 2.20, Y30 2.24", "F93": "Y25 2.17, Y27 2.21", "Y27": "F100 2.15, F96 2.20, F93 2.21, F103 2.22, F107 2.28, F125 2.28, F102 2.41", "Y11": "F60 2.14, F124 2.20, F70 2.23, F121 2.24, F64 2.25, F66 2.28, F57 2.48", "F56": "Y8 2.17, Y34 2.24"}, "gap_eV": {"r²SCAN+rVV10": 7.24, "HSE06-D3(BJ)": 8.47}, "dipole_e_Å": 0.33, "positions_Å": "Y11 9.01 8.77 13.99; Y27 9.16 2.35 14.03; F56 13.67 7.05 15.16; F60 10.40 7.58 12.88; F93 11.24 2.96 14.44; F99 11.41 5.34 11.85; F100 9.31 4.11 12.81; F124 8.19 6.81 14.54"}, {"state": "YF(NMe₂)₂", "formula": "YC₄H₁₂N₂F", "other_starts_relaxed_by_dft_lie_higher_by_eV": [0.0], "bonded_neighbours_Å": {"Y1": "F2 2.02, N12 2.15, N3 2.15"}, "bader_charges_e": {"Y1": 2.13, "F2": -0.79, "N3": -1.29, "N12": -1.29}, "homo_lumo_gap_eV": {"r²SCAN+rVV10": 2.97, "HSE06-D3(BJ)": 3.57}, "positions_Å": "Y1 8.15 10.20 7.70; F2 7.54 10.24 5.77; N3 8.60 8.31 8.60; C4 9.05 7.97 9.93; C5 8.44 7.12 7.79; H6 9.18 8.86 10.55; H7 10.02 7.44 9.92; H8 8.34 7.30 10.45; H9 8.10 7.38 6.78; H10 7.70 6.42 8.21; H11 9.39 6.56 7.68; N12 8.36 12.05 8.78; C13 8.06 13.31 8.15; C14 8.79 12.24 10.15; H15 7.73 13.17 7.11; H16 8.93 13.98 8.12; H17 7.26 13.86 8.67; H18 9.01 11.28 10.62; H19 8.02 12.73 10.76; H20 9.69 12.86 10.22"}, {"state": "YF₃", "formula": "YF₃", "bonded_neighbours_Å": {"Y1": "F2 1.99, F4 1.99, F3 1.99"}, "bader_charges_e": {"Y1": 2.32, "F4": -0.77}}, {"state": "Ga(NMe₂)₃", "formula": "GaC₆H₁₈N₃", "bonded_neighbours_Å": {"Ga1": "N11 1.81, N20 1.81, N2 1.81"}, "bader_charges_e": {"Ga1": 1.65, "N20": -1.27}}, {"state": "GaF(NMe₂)₂", "formula": "GaC₄H₁₂N₂F", "bonded_neighbours_Å": {"Ga1": "F2 1.76, N3 1.79, N12 1.79"}, "bader_charges_e": {"Ga1": 1.75, "F2": -0.75, "N12": -1.28}}]}, "run_times": ["r²SCAN+rVV10 relaxation in our DFT code, with the learned potential PET-MAD choosing the steps, 9 runs (140 to 160 atoms): 48 to 157 s each on 16 vCPUs (AMD EPYC, Intel Xeon).", "r²SCAN+rVV10 single point in our DFT code, with a search for lower electronic states, 9 runs (140 to 160 atoms): 97 to 257 s each on 16 vCPUs (AMD EPYC, Intel Xeon 6975P-C).", "search for low forms with the learned potential PET-MAD and D3(BJ), 7 runs (140 to 160 atoms): 2,117 to 5,103 s each on 16 vCPUs (AMD EPYC).", "search for low forms with the learned potential PET-MAD and D3(BJ) (144 atoms): 2,673 s on 32 vCPUs (AMD EPYC).", "rev-vdW-DF2 single point in our DFT code, with a search for lower electronic states, 5 runs (140 to 160 atoms): 47 to 176 s each on 16 vCPUs (AMD EPYC).", "RPBE single point in our DFT code, with a search for lower electronic states, 5 runs (140 to 160 atoms): 35 to 156 s each on 16 vCPUs (AMD EPYC, Intel Xeon).", "HSE06-D3(BJ) single point in our DFT code, with a search for lower electronic states, 3 runs (140 to 160 atoms): 19 to 24 s each on one H200.", "ωB97M-V single point in our DFT code, with a search for lower electronic states, 3 runs (140 to 160 atoms): 54 to 58 s each on one H200.", "HSE06-D3(BJ) single point in our DFT code, with a search for lower electronic states, 2 runs (140 to 152 atoms): 21 to 26 s each on one H100.", "ωB97M-V single point in our DFT code, with a search for lower electronic states, 2 runs (140 to 152 atoms): 56 to 80 s each on one H100.", "search for a molecule's low forms with the learned potential OrbMol-v2, 6 runs (2 to 28 atoms): 13 to 105 s each on 8 vCPUs (AMD EPYC, Intel Xeon).", "r²SCAN+rVV10 relaxation of a molecule in our DFT code, with the learned potential OrbMol-v2 choosing the steps, 7 runs (2 to 28 atoms): 12 to 196 s each on 16 vCPUs (AMD EPYC, Intel Xeon).", "r²SCAN+rVV10 single point of a molecule in our DFT code, with a search for lower electronic states, 3 runs (2 to 10 atoms): 32 to 41 s each on 8 vCPUs (AMD EPYC).", "rev-vdW-DF2 single point of a molecule in our DFT code, with a search for lower electronic states, 3 runs (2 to 10 atoms): 18 to 26 s each on 8 vCPUs (AMD EPYC).", "RPBE single point of a molecule in our DFT code, with a search for lower electronic states, 3 runs (2 to 10 atoms): 9 to 13 s each on 8 vCPUs (AMD EPYC).", "HSE06-D3(BJ) single point of a molecule in our DFT code, with a search for lower electronic states, 3 runs (2 to 10 atoms): 19 to 29 s each on 8 vCPUs (AMD EPYC).", "ωB97M-V single point of a molecule in our DFT code, with a search for lower electronic states, 3 runs (2 to 10 atoms): 66 to 103 s each on 8 vCPUs (AMD EPYC).", "r²SCAN+rVV10 single point of a molecule in our DFT code, with a search for lower electronic states, 4 runs (20 to 28 atoms): 36 to 411 s each on 16 vCPUs (AMD EPYC, Intel Xeon).", "rev-vdW-DF2 single point of a molecule in our DFT code, with a search for lower electronic states, 3 runs (20 to 28 atoms): 24 to 43 s each on 16 vCPUs (AMD EPYC, Intel Xeon).", "RPBE single point of a molecule in our DFT code, with a search for lower electronic states, 3 runs (20 to 28 atoms): 15 to 23 s each on 16 vCPUs (AMD EPYC, Intel Xeon).", "HSE06-D3(BJ) single point of a molecule in our DFT code, with a search for lower electronic states (20 atoms): 16 s on one H100.", "ωB97M-V single point of a molecule in our DFT code, with a search for lower electronic states (20 atoms): 23 s on one H100.", "HSE06-D3(BJ) single point of a molecule in our DFT code, with a search for lower electronic states, 2 runs (20 to 28 atoms): 13 to 15 s each on one H200.", "ωB97M-V single point of a molecule in our DFT code, with a search for lower electronic states, 2 runs (20 to 28 atoms): 17 to 29 s each on one H200.", "r²SCAN+rVV10 single point of the bulk crystal in our DFT code, with a search for lower electronic states (16 atoms): 11 s on 16 vCPUs (AMD EPYC).", "rev-vdW-DF2 single point of the bulk crystal in our DFT code, with a search for lower electronic states (16 atoms): 7 s on 16 vCPUs (AMD EPYC).", "RPBE single point of the bulk crystal in our DFT code, with a search for lower electronic states (16 atoms): 6 s on 16 vCPUs (AMD EPYC).", "HSE06-D3(BJ) single point of the bulk crystal in our DFT code, with a search for lower electronic states (16 atoms): 19 s on one H100.", "ωB97M-V single point of the bulk crystal in our DFT code, with a search for lower electronic states (16 atoms): 21 s on one H100."]}